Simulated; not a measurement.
{"formula": "BSeF", "space_group": "C2/m", "property": "Bader charges", "method": {"name": "r²SCAN+rVV10, with Bader's analysis of the density", "program": "our DFT code", "known_error": "In our tests on over 100 crystals, our DFT code's and VASP's mean charges of an element differed by 0.01 e in the median, and by about 0.3 e at most, in perchlorates, where our DFT code's match a calculation with all the electrons."}, "notes": ["A Bader charge is not an oxidation state: in a salt it's usually smaller, and in an alloy it also counts how the atoms share the space.", "Our own script averages the atoms' charges, and gives any maximum of the density on a bond between two like atoms of a non-metal or metalloid to those atoms.", "The remaining notes are on the crystal's structure and ground state.", "The gap in r²SCAN+rVV10 is typically 20 to 30% too narrow, by our tests."], "values": {"mean_charges_e": {"B": 1.42, "Se": -0.54, "F": -0.87}, "mean_basin_volumes_Å3": {"B": 4.7, "Se": 27.8, "F": 16.2}}, "structure": {"cell": {"a": 11.81, "b": 3.273, "c": 5.052, "beta": 90.97}, "sites": [["B", "4i", 0.1597, 0, 0.4457], ["Se", "4i", 0.3286, 0, 0.2943], ["F", "4i", 0.074, 0, 0.2697]], "relaxed_in": "r²SCAN+rVV10", "starting_structure": "a calculated one from the Alexandria database"}, "ground_state": {"method": "r²SCAN+rVV10", "program": "our DFT code", "energy_above_hull_meV_per_atom": 88, "magnetic_order": "none"}, "notes_on_the_results": {"notes": ["The remaining notes are on the crystal's structure and ground state.", "The crystal's relaxation began in space group P-1 with 6 atoms in the primitive cell, and ended within 0.03 Å of the higher symmetry of space group C2/m."]}, "run_times": {"this_property": ["Our DFT code, r²SCAN+rVV10 single point with Bader charges (6 atoms, 384 k-points): 12 s on 16 vCPUs (Intel Xeon)."]}}